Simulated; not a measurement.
{"formula": "ScMgNi", "space_group": "Cmcm", "property": "plasma frequency and Fermi velocity", "method": {"name": "r²SCAN", "program": "The DFT code and BoltzTraP2 26.3.1", "known_error": "In our tests on 28 metals, its plasma frequencies missed the measured ones by 13% in the median and were mostly too high, most of all in the magnets Fe and FeSn, at 1.7 and 2.6 times the measured."}, "notes": ["BoltzTraP2 interpolated the bands from 330 irreducible k-points. The sums over the Fermi surface are at 300 K, without spin–orbit coupling. The plasma frequency is Drude's, unscreened. All electrons are taken to have one mean free path λ, which isn't calculated. Correlations that make electrons heavier are left out."], "structure": {"cell": {"a": 3.356, "b": 17.575, "c": 3.779}, "sites": [["Sc", "4c", 0, 0.0825, 0.25], ["Mg", "4c", 0, 0.3016, 0.25], ["Ni", "4c", 0, 0.456, 0.25]], "relaxed_in": "r²SCAN", "starting_structure": "a calculated one, made by putting other elements into a structure from the Materials Project or the Crystallography Open Database and relaxing it with the learned potential PET-OMat"}, "values": {"plasma_frequency_eV": 4.45, "rms_fermi_velocity_1e5_m_per_s": 4.74, "resistivity_times_mean_free_path_1e-16_ohm_m2": 12.7, "lowest_plasma_frequency_eV": 4.14, "highest_plasma_frequency_eV": 4.78, "resistivity_times_mean_free_path_along_best_axis_1e-16_ohm_m2": 11.6, "resistivity_times_mean_free_path_along_worst_axis_1e-16_ohm_m2": 13.9}, "ground_state": {"method": "r²SCAN", "program": "dft", "energy_above_hull_meV_per_atom": 5, "magnetic_order": "none"}, "notes_on_the_results": {"notes": ["The plasma frequency is 4.78 eV along c, 4.40 along a and 4.14 along b, with a root mean square of 4.45. On their own k-mesh, these sums have 0.63 states per eV and atom at the Fermi level.", "The resistivity times λ is 11.6 × 10⁻¹⁶ Ω m² along c, 12.9 along b and 13.9 along a, with a harmonic mean of 12.7."]}, "run_times": {"this_property": ["r²SCAN single point with band energies (6 atoms, 432 k-points, bands at 125 k-points): 20 s on 4 vCPUs (AMD EPYC).", "r²SCAN single point with band energies, 2 runs (6 atoms, 432 k-points): 9 s (bands at 320 k-points) and 11 s (bands at 330 k-points) on 16 vCPUs (AMD EPYC).", "BoltzTraP2, band interpolation and Boltzmann transport, 2 runs (6 atoms, 6 bands): 5 s (125 irreducible k-points) and 6 s (330 irreducible k-points) on 4 vCPUs (AMD EPYC).", "Together these used 7.4 vCPU-minutes."]}}